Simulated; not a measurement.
{"formula": "ZrTi4Se8", "space_group": "R-3m", "property": "magnetocrystalline anisotropy and orbital moments", "method": {"name": "r²SCAN with spin–orbit coupling, in the projected form, by second variation, summed by tetrahedra, without the spins' canting", "program": "dft", "known_error": "On 20 ferromagnetic metals in our tests, given their measured structures and orders, it had the measured easy direction for 16 and the anisotropy constant within a factor of two for 10, but another order can reverse its sign. r²SCAN has no unique form for spins that can tilt. On 60 random magnets with small cells, in the DFT code but with smearing, older PAW data and coarser k-meshes, the spin–orbit part in its multicollinear form, which we trust less, differed from the projected form's by a median of 21%, and had the other sign for 6."}, "notes": ["In the calculated order, spins are opposed in all of the Ti1–Ti2 pairs at 3.64 Å and in none of the Ti2–Ti2 pairs at 3.64 Å. An element's sites are numbered as they come in the structure. The real crystal's pattern can be another.", "The anisotropy is for 0 K, and includes the dipolar energy. We haven't tested the orbital moments against measurements.", "The remaining notes are on the crystal's structure and ground state.", "Without a U, r²SCAN can turn an insulating sulfide or selenide with moments into a metal, as r²SCAN did GaV₄S₈ in our tests, though most such metals had no gap in HSE06 either."], "caution": "The crystal's structure or ground state is in some doubt; see the notes after the results.", "structure": {"cell": {"a": 7.283, "c": 18.577}, "sites": [["Zr", "3a", 0, 0, 0], ["Ti", "3b", 0, 0, 0.5], ["Ti", "9d", 0.5, 0, 0.5], ["Se", "6c", 0, 0, 0.2452], ["Se", "18h", 0.1626, 0.8374, 0.5826]], "relaxed_in": "r²SCAN", "starting_structure": "a calculated one from the Alexandria database"}, "values": {"anisotropy_constant_MJ_per_m3": -0.014, "anisotropy_energy_meV_per_magnetic_atom": -0.0061, "easy_plane_at_right_angles_to": "c", "direction_is_clear_of_the_k_point_error": true, "spin_magnetisation_T": 0.05, "orbital_moments_μB": {"spins along c": {"Zr": -0.002, "Ti1": -0.017, "Ti2": -0.009, "Se1": 0.002}, "spins along a": {"Zr": 0.002, "Ti1": -0.014, "Ti2": -0.008, "Se1": 0.002}}}, "ground_state": {"method": "r²SCAN", "program": "dft", "energy_above_hull_meV_per_atom": 33, "magnetic_order": "ferrimagnetic", "kind_of_order_is_decided_in_this_method": false}, "notes_on_the_results": {"notes": ["Spin–orbit coupling is added to the collinear state by second variation. In r²SCAN the spin moments within atomic spheres are Zr 0.04, Ti1 −0.39, Ti2 0.48, Se1 −0.04 μB.", "The spins lie in the plane at right angles to c. Along c they cost 0.0061 meV per magnetic atom more, so K = −0.0137 MJ/m³, to within about 0.0026 from the k-points and how they are summed.", "In meV per magnetic atom, the energy along a less that along c is made of −0.0077 from spin–orbit coupling in second variation with smearing, +0.0016 from removing the smearing and +0.0000 from the dipolar fields between the atoms (without a sample's shape). Half the change in each element's spin–orbit energy is Zr −0.0037, Ti +0.0036, Se −0.0079. That splits what two elements cause together equally between them, and would add up to the first part if second order were exact.", "Orbital moments are means over a site's atoms, projected on orthogonalised (Löwdin) atomic orbitals, in second variation, and positive where parallel to the atom's spin.", "The anisotropy field 2|K|/M would be 0.63 T, but no field, magnetic hardness or energy product is given as a value where μ₀M is under 0.2 T.", "The dipolar part is summed over the spin density of the run without spin–orbit coupling. It leaves out each atom's field on itself, taking an atom to be all the points that lie nearest to it.", "In its projected form, r²SCAN sees the spin density only along the direction that is being tested, so a tilt of the spins away from that direction has no exchange field. Symmetry lets the spins cant when they lie along some of these directions. The projected form leaves out the energy of that canting, which can exceed the whole anisotropy, and reverse its sign.", "The finest k-mesh has 1,000 points. The directions' energies are summed on it by tetrahedra, which have no smearing but converge more slowly with the k-mesh. The density, the spin and orbital moments and the elements' shares have a Gaussian smearing of 0.1 eV. The PAW data and the cutoff, of 495 eV, are the defaults of the DFT code.", "The remaining notes are on the crystal's structure and ground state.", "The magnetic order is undecided, since the lowest states are too close to rank with confidence. DFT often gives a metal weak moments that the real one lacks, so this one's may not be real."]}, "run_times": {"this_property": ["r²SCAN single point (13 atoms, 5×5×5 k-mesh, spin-polarised): 23 s on 4 vCPUs (Intel Xeon).", "NumPy and SciPy, dipolar sum over the spin density: 9 s on 4 vCPUs (Intel Xeon).", "r²SCAN single point with force-theorem magnetic anisotropy, continued from the converged state (13 atoms, 5×5×5 k-mesh, 10×10×10 k-mesh for the non-self-consistent bands, spin-polarised): 2.7 min on 4 vCPUs (Intel Xeon).", "Together these used 13 vCPU-minutes."]}}